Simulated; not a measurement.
{"series": "Capture at the levels of Ca_Al–Ge_Al in α-Al₂O₃", "what_changes": "the charge", "about": "These values are gathered from the members' own records, and the series may have further members that aren't given here. A pair of members is compared in the methods that have both. The methods disagree on it if two put it in opposite orders, each by more than any stated margin, and it's otherwise too close to tell if one is within that margin. Signs are counted likewise. A percentage is null where the mean size is within the margin. Agreement between methods doesn't show that they're right.", "quantities": [{"quantity": "the level above the valence band, in eV", "methods_and_checks": ["DFT, in supercells of 120 to 224 sites, with the screened hybrid HSE06, r²SCAN with 1/ε∞ of exact exchange (DD-r²SCAN), the middle-range hybrid HISS and plain r²SCAN. Each has its own band edges and its own curves, along the line between the two charges' minima. A small v is a vacancy. HSE06's levels passed their lab check, missing 55 measured ones, mostly in Si, Ge and GaN, by 0.13 eV on average (10% of the gap), while HISS's and r²SCAN's failed it. HSE06's differences within a host missed by 0.14 eV, nearly their own mean size, its only three in oxides were about 0.4 eV too shallow, and no gate oxide or silicon nitride was checked."], "members": [{"member": "(+2/+1)", "note": "Its own record has further notes. It's outside the gap in r²SCAN.", "HSE06": 0.36, "DD-r²SCAN": 1.35, "HISS": 0.79, "r²SCAN": -0.22}, {"member": "(+1/0)", "HSE06": 0.7, "DD-r²SCAN": 1.65, "HISS": 1.11, "r²SCAN": 0.1}, {"member": "(0/-1)", "note": "-1 is never the stable charge.", "HSE06": 6.51, "DD-r²SCAN": 7.72, "HISS": 7.31, "r²SCAN": 5.66}, {"member": "(-1/-2)", "note": "-1 is never the stable charge. Its own record has further notes.", "HSE06": 5.6, "DD-r²SCAN": 6.76, "HISS": 6.25, "r²SCAN": 4.86}, {"member": "(-2/-3)", "note": "Its own record has further notes. It's outside the gap in r²SCAN.", "HSE06": 8.0, "DD-r²SCAN": 8.97, "HISS": 8.64, "r²SCAN": 7.16}], "agreement": {"margin": 0.03, "all methods": {"on_each_member's_sign": {"agree": 4}, "on_each_pair's_order": {"agree": 10, "disagree": 0}}, "DD-r²SCAN against HSE06": {"on_each_member's_sign": {"agree": 5, "disagree": 0}, "on_each_pair's_order": {"agree": 10, "disagree": 0}, "mean_difference": 1.06, "mean_absolute_difference_as_percent_of_the_mean_size": 24.9, "mean_absolute_difference_in_changes_between_members_as_percent_of_their_mean_size": 3.4}, "HISS against HSE06": {"on_each_member's_sign": {"agree": 5, "disagree": 0}, "on_each_pair's_order": {"agree": 10, "disagree": 0}, "mean_difference": 0.586, "mean_absolute_difference_as_percent_of_the_mean_size": 13.8, "mean_absolute_difference_in_changes_between_members_as_percent_of_their_mean_size": 4.7}, "r²SCAN against HSE06": {"on_each_member's_sign": {"agree": 4}, "on_each_pair's_order": {"agree": 10, "disagree": 0}, "mean_difference": -0.722, "mean_absolute_difference_as_percent_of_the_mean_size": 17.1, "mean_absolute_difference_in_changes_between_members_as_percent_of_their_mean_size": 3.7}}}, {"quantity": "the mean of the two charges' relaxation energies, in eV", "methods_and_checks": ["DFT, in supercells of 120 to 224 sites, with the screened hybrid HSE06, r²SCAN with 1/ε∞ of exact exchange (DD-r²SCAN), the middle-range hybrid HISS and plain r²SCAN. Each has its own band edges and its own curves, along the line between the two charges' minima. A small v is a vacancy. These missed their lab check: 20 in HSE06, mostly in GaN, were too large by 0.17 eV on average (53% of their mean), as an offset and not a factor, though changes within a host were good to 28%."], "members": [{"member": "(+2/+1)", "note": "Its own record has further notes. HSE06's and r²SCAN's rest on an extended curve.", "HSE06": 1.46, "DD-r²SCAN": 1.71, "HISS": 1.68, "r²SCAN": 0.74}, {"member": "(+1/0)", "note": "HSE06's and r²SCAN's rest on an extended curve.", "HSE06": 1.46, "DD-r²SCAN": 1.7, "HISS": 1.7}, {"member": "(0/-1)", "note": "-1 is never the stable charge. HSE06's and r²SCAN's rest on an extended curve.", "HSE06": 2.02, "DD-r²SCAN": 2.25, "HISS": 2.24, "r²SCAN": 1.95}, {"member": "(-1/-2)", "note": "-1 is never the stable charge. Its own record has further notes.", "HSE06": 1.73, "DD-r²SCAN": 1.86, "HISS": 1.89, "r²SCAN": 1.66}, {"member": "(-2/-3)", "note": "Its own record has further notes. HSE06's and r²SCAN's rest on an extended curve.", "HSE06": 1.79, "DD-r²SCAN": 1.97, "HISS": 1.93, "r²SCAN": 1.72}]}, {"quantity": "the classical barrier to capturing an electron, in eV, where the level is in the gap and the curves give one under 2.5", "methods_and_checks": ["DFT, in supercells of 120 to 224 sites, with the screened hybrid HSE06, r²SCAN with 1/ε∞ of exact exchange (DD-r²SCAN), the middle-range hybrid HISS and plain r²SCAN. Each has its own band edges and its own curves, along the line between the two charges' minima. A small v is a vacancy. These missed their lab check: half of 16 in HSE06 were 0.12 to 2.3 eV where the measured activation energy is under 0.09, so a high one doesn't show that the real capture is slow."], "members": [{"member": "(+2/+1)", "note": "Its own record has further notes. HSE06's is over 2.5."}, {"member": "(+1/0)", "note": "HSE06's is over 2.5."}, {"member": "(0/-1)", "note": "-1 is never the stable charge. HSE06's, DD-r²SCAN's and r²SCAN's rest on an extended curve.", "HSE06": 0.02, "DD-r²SCAN": 0.01, "HISS": 0.0, "r²SCAN": 0.03}, {"member": "(-1/-2)", "note": "-1 is never the stable charge. Its own record has further notes.", "HSE06": 0.08, "r²SCAN": 0.05}, {"member": "(-2/-3)", "note": "Its own record has further notes."}]}, {"quantity": "the classical barrier to capturing a hole, in eV, where the level is in the gap and the curves give one under 2.5", "methods_and_checks": ["DFT, in supercells of 120 to 224 sites, with the screened hybrid HSE06, r²SCAN with 1/ε∞ of exact exchange (DD-r²SCAN), the middle-range hybrid HISS and plain r²SCAN. Each has its own band edges and its own curves, along the line between the two charges' minima. A small v is a vacancy. These missed their lab check: half of 16 in HSE06 were 0.12 to 2.3 eV where the measured activation energy is under 0.09, so a high one doesn't show that the real capture is slow."], "members": [{"member": "(+2/+1)", "note": "Its own record has further notes. HSE06's, DD-r²SCAN's and HISS's rest on an extended curve.", "DD-r²SCAN": 0.01}, {"member": "(+1/0)", "note": "HSE06's, DD-r²SCAN's, HISS's and r²SCAN's rest on an extended curve.", "HSE06": 0.07, "DD-r²SCAN": 0.01, "HISS": 0.04}, {"member": "(0/-1)", "note": "-1 is never the stable charge. HSE06's is over 2.5."}, {"member": "(-1/-2)", "note": "-1 is never the stable charge. Its own record has further notes. HSE06's is over 2.5."}, {"member": "(-2/-3)", "note": "Its own record has further notes. HSE06's is over 2.5."}]}]}